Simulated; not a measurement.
{"formula": "Mo3Se4", "space_group": "R-3", "property": "vacancy", "of": {"defect": "Mo vacancy", "charge": 0}, "method": {"name": "r²SCAN supercell, relaxed in a fixed cell", "program": "dft", "known_error": "In 25 pure metals the vacancy's energy was 0.3 eV from the measured one on average and up to 1.1 eV off; no alloy or metallic compound was checked, and of magnetic compounds only two oxides, whose O vacancies were 0.3 and 0.9 eV too high."}, "notes": ["It is in a supercell of 56 atoms that repeats every 11.4 Å."], "caution": "Some of these results are doubtful; see the notes after them.", "values": {"formation_energy_with_its_atom_put_in_its_element_eV": 2.24, "the_same_with_no_atom_moved_eV": 2.8, "element_as": "bcc Mo (space group Im-3m)", "change_of_net_moment_muB": 0.0}, "structure": {"cell": {"a": 9.731, "c": 11.362}, "sites": [["Mo", "18f", 0.0148, 0.164, 0.3993], ["Se", "6c", 0, 0, 0.2208], ["Se", "18f", 0.0118, 0.3751, 0.25]], "relaxed_in": "r²SCAN", "starting_structure": "a measured one from the Crystallography Open Database"}, "ground_state": {"method": "r²SCAN", "program": "dft", "energy_above_hull_meV_per_atom": 38, "magnetic_order": "none"}, "notes_on_the_results": {"notes": ["Relaxing moves the nearest atoms: 5 Se by 0.02 to 0.19 Å inwards; 4 Mo by 0.04 Å outwards on average.", "Relaxed again without the vacancy, the supercell stays 0.06 eV above the undistorted crystal, so the vacancy is set against the undistorted one, with only 0.05 eV taken off for that. A learned potential (PET-OMat) gave DFT its first guess, and found no other low minimum by pushing the atoms around this vacancy.", "The crystal lies above a mixture that has elemental Mo, so Mo's chemical potential in it may be above the element's, which would raise the energy by as much.", "The remaining notes are on the crystal's structure and ground state.", "Its volume ends 5% larger than in the measured structure from which it began, which is beyond the usual error."]}, "run_times": {"this_property": ["The learned potential PET-OMat, relaxations of a supercell with a vacancy (55 atoms, 1 defect position): 23 s on 16 vCPUs (Intel Xeon).", "r²SCAN relaxation in a fixed cell, 2 runs (3×3×3 k-mesh): 3.2 min (56 atoms, 7 steps) and 4.8 min (55 atoms, 12 steps) on 16 vCPUs (AMD EPYC).", "r²SCAN single point, 6 runs: from 16 s (14 atoms, 500 k-points) to 5.7 min (55 atoms, 5×5×5 k-mesh) on 16 vCPUs (AMD EPYC), summing to 20 min.", "r²SCAN single point (14 atoms, 108 k-points): 15 s on 4 vCPUs (AMD EPYC).", "Together these used 7.5 vCPU-hours.", "Its runs, timed or not, include those on the perfect crystal, but not any shared ones behind its element's energy."]}}